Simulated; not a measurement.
{"formula": "Rh4Ir4Pt5", "space_group": "I4/m", "property": "electric field gradients and quadrupole couplings", "method": {"name": "r²SCAN", "program": "dft", "known_error": "These runs use's own PAW data, which differ from the ground state's."}, "notes": ["The gradients are for atoms at rest. Vzz is the tensor's principal value of largest size. A coupling is the size of eQVzz/h, for the isotope's tabulated quadrupole moment Q (Stone, IAEA, INDC(NDS)-0833, 2021). A site's number counts its element's sites in the structure's order.", "Spin–orbit coupling is left out, which can move the gradients at and beside Ir and Pt. In our tests it moved some heavy elements' by next to nothing, and Bi's in Bi₂Se₃ by over half."], "caution": "Some of these results are doubtful; see the notes after them.", "values": {"sites": {"Rh": {"Vzz_1e21_V_per_m2": -0.96, "asymmetry": 0.16}, "Ir": {"Vzz_1e21_V_per_m2": -0.97, "asymmetry": 0.53, "Vzz_axis": "at right angles to c", "isotope": "191Ir", "quadrupole_coupling_size_MHz": 19.1, "highest_NQR_line_MHz": 10.0}, "Pt1": {"Vzz_1e21_V_per_m2": -2.57, "asymmetry": 0.0}, "Pt2": {"Vzz_1e21_V_per_m2": -0.67, "asymmetry": 0.53}}}, "structure": {"cell": {"a": 9.873, "c": 3.856}, "sites": [["Rh", "8h", 0.157, 0.2346, 0], ["Ir", "8h", 0.0741, 0.6138, 0], ["Pt", "2a", 0, 0, 0], ["Pt", "8h", 0.304, 0.4641, 0]], "relaxed_in": "r²SCAN", "starting_structure": "a calculated one from the Alexandria database"}, "ground_state": {"method": "r²SCAN", "program": "dft", "energy_above_hull_meV_per_atom": 20, "magnetic_order": "none"}, "notes_on_the_results": {"notes": ["By Löwdin's projections in the DFT code, Ir's d orbitals hold 7.82 electrons, and dxy + dx²−y² − (dxz + dyz)/2 − dz² is −0.03, with z along the axis of Vzz. These counts move charge from anions to cations, so they compare only between sites with like neighbours, and to about 0.03 electron. A positive imbalance makes Vzz more positive, but uneven p orbitals, which aren't counted, often outweigh it.", "The gradient at Pt1 and Pt2 is what is left of large parts that cancel.", "The gradient at Ir is less sure than the known error says.", "At Rh, Pt1 and Pt2, a coarser mesh of k-points may change the gradient by up to a quarter, or by 0.04 × 10²¹ V/m² where it is small.", "We haven't compared a gradient at Pt1 and Pt2 with measurement, so the known error doesn't cover it."]}, "run_times": {"this_property": ["r²SCAN single point with electric field gradients (13 atoms, 1,029 k-points): 2.1 min on 4 vCPUs (Intel Xeon).", "r²SCAN single point with electric field gradients on a coarser k-mesh as a check (13 atoms, 648 k-points): 96 s on 4 vCPUs (Intel Xeon).", "r²SCAN single point (13 atoms, 648 k-points): 32 s on 16 vCPUs (Intel Xeon).", "Together these used 23 vCPU-minutes."]}}